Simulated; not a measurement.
{"formula": "Hf2CoB2", "space_group": "P4/mbm", "property": "magnetic ground state among collinear orders", "method": {"name": "r²SCAN", "program": "dft", "known_error": "On metals of V to Ni other than oxides and halides in our tests, it told rightly whether a magnet has a net moment or is an antiferromagnet in 82 of 96, made strong magnets' net moments 14% too large on average, and gave moments to 13 of 22 that have no magnetic order. Its competing phases and elements may have used any of our builds. Put on one zero, their energies agreed within 0.13 meV per atom in nine of ten, but about one magnetic run in fifty ended in another state."}, "notes": ["The moments are spins alone, and a site's is that within a sphere whose radius is about 0.4 of its atom's shortest bond.", "The values with spin–orbit coupling rest on a further run, with no atom moved and the spins started along c. All the others leave it out.", "The polarisation is averaged over about 0.1 eV.", "Moments that are too large can reverse the polarisation's sign, as they do in iron.", "r²SCAN puts the magnetic metals Cr, Fe and Co too low in energy beside many of their compounds, so one that has been made can seem unstable, most of all where that element is among its competing phases.", "In our tests r²SCAN made most magnetic metals' net moments too large, a few by over half. A weak moment can be several times too large, and even a large one may not be real."], "caution": "Some of these results are doubtful; see the notes after them.", "values": {"magnetic_order": "ferromagnetic", "kind_of_order_is_decided_in_this_method": true, "net_moment_μB_per_formula_unit": 1.29, "magnetisation_T": 0.24, "site_moments_μB": {"Co": 1.5}, "spin_polarisation_at_fermi_level_percent": 41, "with_spin_orbit": {"sizes_of_spin_moments_μB": {"Co": 1.5}, "net_spin_moment_μB_per_formula_unit": 1.3}, "without_it_on_the_same_k_points": {"sizes_of_spin_moments_μB": {"Co": 1.5}, "net_spin_moment_μB_per_formula_unit": 1.3}, "list_of_orders": [{"order": "parallel spins", "energy_meV_per_magnetic_atom": 0}, {"order": "spins opposed in half of the Co–Co pairs at 3.36 Å, none at 4.30 Å and none at 6.08 Å", "energy_meV_per_magnetic_atom": 8.5}, {"order": "spins opposed in none of the Co–Co pairs at 3.36 Å, half at 4.30 Å and half at 6.08 Å", "energy_meV_per_magnetic_atom": 23}, {"order": "spins opposed in none of the Co–Co pairs at 3.36 Å, all at 4.30 Å and none at 6.08 Å", "energy_meV_per_magnetic_atom": 29}, {"order": "spins opposed in all of the Co–Co pairs at 3.36 Å, none at 4.30 Å and none at 6.08 Å", "energy_meV_per_magnetic_atom": 43}]}, "structure": {"cell": {"a": 6.087, "c": 3.356}, "sites": [["Hf", "4g", 0.1831, 0.6831, 0], ["Co", "2b", 0, 0, 0.5], ["B", "4h", 0.3973, 0.8973, 0.5]], "relaxed_in": "r²SCAN", "starting_structure": "a calculated one from the Alexandria database"}, "ground_state": {"method": "r²SCAN", "program": "dft", "energy_above_hull_meV_per_atom": 79}, "notes_on_the_results": {"notes": ["By their coarse meshes of k-points, the list's energies can be several meV off.", "This is the lowest state found from ten collinear starts. The list's distances and energies, per Co, are from rougher runs with fewer k-points, on the structure relaxed from parallel spins. With the two compared states relaxed and with the full k-points, the best other state of short period (spins opposed in none of the pairs at 3.36 Å, all at 4.30 Å and none at 6.08 Å) lies 24 meV per Co higher. An order that turns over less often, as with two layers up and two down, or unevenly, as with one spin in four, lies closer to parallel spins, at +10.3 meV per Co with the full k-points, but isn't counted as the best other state. The list leaves out further states, from +55 up."]}}